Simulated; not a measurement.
{"formula": "BaZrBi2", "space_group": "R-3m", "property": "orbital make-up of the electronic states", "method": {"name": "r²SCAN+rVV10, with Löwdin's projections of the states", "program": "our DFT code", "known_error": "In our tests on 61 crystals, our DFT code and VASP agreed within 0.05 eV on a centre and 1 point on a share nine times in ten, but another choice of orbitals often changes a share by 10 to 60% of itself, and typically moves a centre by 0.1 eV, or by 0.3 for an early metal's d and 0.7 for a metal's p."}, "notes": ["Our DFT code projects the states on free atoms' orbitals, made orthogonal by Löwdin's method, and our own script averages over energy, so counts and shares are approximate.", "A shell's centre is the mean energy of the middle 80% of its filled states, over all its element's atoms, and its marks are the means around their 10% and 90% points. Its count includes its share of the bonds, so a formally empty shell has one too.", "Energies are from the Fermi level, and states are counted down to −17 eV. A shell may have gaps between its marks, so its centre is a mean and needn't be a level. Weight in a distant band can pull a mark far out, and the centre too.", "Densities of states are of both spins, and are converged to about 5%, except beside narrow peaks and in dips. Those at the Fermi level are averaged over about 0.1 eV, so beside a steep edge they take in its tail.", "The rest of the states lies in shells that aren't named, such as most elements' outer s, or in no orbital, as between the atoms. Most metals' empty p shells aren't projected on, so their neighbours' counts and shares take in part of that weight.", "The empty d shell of Ba is projected on for the shares, and not for the counts.", "The d shell of Ba is wide enough to take in part of the neighbours' states, so its weight at the Fermi level can be too high.", "These states are calculated without spin–orbit coupling, which would split Ba 5p and Bi 6p."], "values": {"filled_shells": {"Ba 5p": {"electrons_per_atom": 6.0, "centre_eV": -13.91, "lower_mark_eV": -14.2, "upper_mark_eV": -13.3}, "Zr 4d": {"electrons_per_atom": 2.8, "centre_eV": -2.14, "lower_mark_eV": null, "upper_mark_eV": -0.9}, "Bi 6s": {"electrons_per_atom": 1.7, "centre_eV": -10.62, "lower_mark_eV": -11.4, "upper_mark_eV": -9.7}, "Bi 6p": {"electrons_per_atom": 4.1, "centre_eV": -2.16, "lower_mark_eV": -3.5, "upper_mark_eV": -0.9}}, "states_at_the_fermi_level_per_eV_per_atom": 0.2, "mean_states_per_eV_per_atom_in_ranges_from_the_fermi_level": {"−1.5 to 0 eV": 0.53, "−0.3 to 0 eV": 0.18, "0 to 0.3 eV": 0.23, "0 to 1.5 eV": 0.72}, "shares_at_the_fermi_level_percent": {"Zr 4d": 41, "Bi 6p": 33, "Ba 5d": 22, "the rest": 4}, "states_at_the_fermi_level_per_eV_per_atom_of_its_element": {"Ba 5d": 0.17, "Zr 4d": 0.33, "Bi 6s": 0.001, "Bi 6p": 0.13}}, "structure": {"cell": {"a": 4.436, "c": 23.899}, "sites": [["Ba", "3a", 0, 0, 0], ["Zr", "3b", 0, 0, 0.5], ["Bi", "6c", 0, 0, 0.235]], "relaxed_in": "r²SCAN+rVV10", "starting_structure": "a calculated one from the Alexandria database"}, "ground_state": {"method": "r²SCAN+rVV10", "program": "our DFT code", "energy_above_hull_meV_per_atom": 22, "magnetic_order": "none"}, "notes_on_the_results": {"notes": ["Part of Zr 4d lies far down, among the s bands, which pull its lower mark down to −5.9 eV, so that isn't given as a value.", "Within 1.5 eV of the Fermi level the density of states, per eV and atom and averaged over about 0.1 eV, is highest (2.53) at +1.45 eV. Within 1.5 eV of the Fermi level it is lowest (0.18) at −0.20 eV.", "The remaining notes are on the crystal's structure and ground state.", "Spin–orbit coupling takes the ground state's density of states at the Fermi level from 0.20 to 0.26 per eV per atom."]}, "run_times": {"this_property": ["Our DFT code, r²SCAN+rVV10 single point with density of states, 2 runs (4 atoms, 9×9×9 k-mesh, 17×17×17 k-mesh for the density of states): 19 to 34 s each on 16 vCPUs.", "Of these, the runs added for the analysis of the shells (methods run: r²SCAN+rVV10) used 5.1 vCPU-minutes.", "Of these, the runs added for the analysis of the Fermi level (methods run: r²SCAN+rVV10) used 9.1 vCPU-minutes.", "A calculation may also rest on runs that weren't added for it."]}}